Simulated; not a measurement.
{"formula": "Na3TiV2O6", "space_group": "C2/m", "property": "relaxed structure and formation energy", "method": {"name": "r²SCAN+U (U = 1.4 eV on Ti and 1 eV on V)", "program": "dft", "known_error": "On oxides and halides with a U in our tests, it missed measured formation enthalpies by 0.03 eV per atom and volumes by 1% on average. Its competing phases and elements may have used any of our builds. Put on one zero, their energies agreed within 0.13 meV per atom in nine of ten, but about one magnetic run in fifty ended in another state."}, "notes": ["A learned potential took the relaxation's first steps, and DFT finished it. No distortion of lower symmetry was looked for, except any that an order of spins or orbitals brings, so the crystal may be unstable against one.", "The hull is built from a list of measured and predicted phases of these elements, in the same method. Most of those were relaxed by a learned potential and then loosely by DFT, which in a few left the potential's cell as it was.", "The energies of the metals with a U, and of O₂, F₂ and Cl₂, each have a shift that is fitted to measured formation enthalpies.", "A label such as Na1 counts that element's sites, in the structure's order.", "The formation energy is relative to bcc Na, Ti's fitted energy, V's fitted energy and O₂'s fitted energy.", "Our list of phases has no other structure of this formula, so none was compared.", "Its gap is called direct or indirect in the zone of the magnetic cell, which is twice as large as the crystal's primitive cell and folds its bands.", "In our tests on oxides, the gap in r²SCAN with a U missed measured ones by 0.5 eV on average, and was about as often too wide as too narrow.", "r²SCAN+U can choose the wrong magnetic order, or give one to a crystal that really has none."], "caution": "Some of these results are doubtful; see the notes after them.", "values": {"formation_energy_eV_per_atom": -2.501, "energy_above_hull_meV_per_atom": 0, "band_gap_eV": 0.83, "gap_is_direct": true, "least_direct_gap_eV": 0.83, "density_g_per_cm3": 4.13, "volume_Å3_per_atom": 10.55, "magnetic_order": "antiferromagnetic", "kind_of_order_is_decided_in_this_method": true, "net_moment_μB_per_formula_unit": 0.0, "dimensions_of_bonding": 3, "is_polar": false, "nearest_neighbours_Å": {"Ti–O": 1.98, "V–O": 2.06, "Na–O": 2.33}, "neighbours": {"Na1": "6 O (4 at 2.34 and 2 at 2.42 Å) [NaO₆ octahedron, angles 76 to 104°]", "Na2": "6 O (2 at 2.33, 2 at 2.34 and 2 at 2.38 Å) [NaO₆ octahedron, angles 77 to 102°]", "Ti": "6 O (4 at 1.98 and 2 at 2.02 Å) [TiO₆ octahedron, angles 87 to 93°]", "V": "6 O (2 at 2.06, 2 at 2.09 and 2 at 2.12 Å) [VO₆ octahedron, angles 81 to 97°]", "O1": "1 Ti at 2.02 Å, 2 V at 2.06 Å and 3 Na (2 at 2.33 and 1 at 2.42 Å)", "O2": "1 Ti at 1.98 Å, 2 V at 2.09 and 2.12 Å and 3 Na (2 at 2.34 and 1 at 2.38 Å)"}, "shortest_distances_of_other_pairs_Å": {"V–V": 2.88, "Na–Na": 2.93, "Ti–V": 3.01, "Na–V": 3.17, "Na–Ti": 3.21}, "lowest_mixture_of_other_formulas": [{"formula": "NaVO2", "space_group": "R-3m", "share_of_atoms": 0.529, "formation_energy_eV_per_atom": -2.346, "structure_is_from": "the Materials Project"}, {"formula": "Na8Ti5O14", "space_group": "P-1", "share_of_atoms": 0.397, "formation_energy_eV_per_atom": -2.753, "structure_is_from": "the Materials Project"}, {"formula": "TiVO3", "space_group": "R-3", "share_of_atoms": 0.049, "formation_energy_eV_per_atom": -2.905, "structure_is_from": "the Materials Project"}, {"formula": "V", "share_of_atoms": 0.025}], "energy_above_that_mixture_meV_per_atom": -23}, "structure": {"cell": {"a": 5.292, "b": 8.928, "c": 5.642, "beta": 108.29}, "sites": [["Na", "2a", 0, 0, 0], ["Na", "4g", 0, 0.3287, 0], ["Ti", "2d", 0, 0.5, 0.5], ["V", "4h", 0, 0.1612, 0.5], ["O", "4i", 0.2513, 0, 0.7081], ["O", "8j", 0.2234, 0.339, 0.7025]], "relaxed_in": "r²SCAN+U (U = 1.4 eV on Ti and 1 eV on V)", "before_relaxation": {"source": "a calculated one from the Alexandria database", "space_group": "C2/m", "cell": {"a": 5.403, "b": 9.065, "c": 5.717, "beta": 108.35}, "sites": [["Na", "2a", 0, 0, 0], ["Na", "4g", 0, 0.3295, 0], ["Ti", "2d", 0, 0.5, 0.5], ["V", "4h", 0, 0.1603, 0.5], ["O", "4i", 0.2532, 0, 0.7072], ["O", "8j", 0.2227, 0.3396, 0.7004]]}}, "notes_on_the_results": {"notes": ["Through its 6 O, each Na shares edges with 6 Na, 2 Ti and 4 V, and corners with 2 Ti and 4 V. Through its 6 O, Ti shares edges with 6 Na and 6 V, and corners with 6 Na. Through its 6 O, V shares edges with 6 Na, 3 Ti and 3 V, and corners with 6 Na.", "The lowest calculated mixture of competing phases rests on the fitted energy of V, with which that metal's compounds are usually off by 0.1 eV for each of its atoms, and seldom by over 0.3. Alloys and other metal-rich compounds of V are left out in r²SCAN+U, and one of them might lower the mixture.", "Occupations of the d shells' natural orbitals, out of 1 for each spin, with U = 1.4 eV on Ti and 1 eV on V: Ti, majority 0.31, 0.29, 0.19, 0.17 × 2 and minority 0.30, 0.29, 0.18, 0.17, 0.16; V, majority 0.97, 0.96, 0.55, 0.22, 0.19 and minority 0.19, 0.17, 0.07 × 2, 0.06.", "The electrons with a U may settle in several states, and this is the lowest that a search found in this cell."]}, "run_times": {"relaxation_and_ground_state": ["The learned potential PET-OMat, first guess at the structure, which DFT may not use (12 atoms): 8 s on 4 vCPUs (AMD EPYC).", "r²SCAN+U single point, 12 runs: from 5 s (12 atoms, 100 k-points, light settings) to 35 s (24 atoms, 30 k-points, spin-polarised, light settings) on 4 vCPUs (Intel Xeon), summing to 3.8 min.", "r²SCAN+U single point, 15 runs (spin-polarised): from 10 s (24 atoms, 48 k-points, light settings) to 45 s (48 atoms, 36 k-points, light settings) on 16 vCPUs (Intel Xeon), summing to 4.5 min.", "r²SCAN+U search for the lowest filling of the orbitals, 2 runs (spin-polarised, light settings): 15 s (12 atoms, 3×3×3 k-mesh) and 22 s (24 atoms, 12 k-points) on 4 vCPUs (Intel Xeon).", "r²SCAN+U relaxation, 4 runs (spin-polarised): from 20 s (12 atoms, 180 k-points, 8 steps) to 1.7 min (12 atoms, 7×7×7 k-mesh, 7 steps) on 16 vCPUs (Intel Xeon), summing to 4.2 min.", "r²SCAN+U single point with band energies, 2 runs (24 atoms, 180 k-points, spin-polarised): 41 s (bands at 53 k-points) and 47 s (bands at 158 k-points) on 16 vCPUs (Intel Xeon).", "Together these used 3.0 vCPU-hours."]}}